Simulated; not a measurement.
{"formula": "BaCa4Ag5", "space_group": "P4/mmm", "property": "relaxed structure and formation energy", "method": {"name": "r²SCAN", "program": "dft", "known_error": "On alloys and other crystals with few anions or none in our tests, it missed measured formation enthalpies by 0.05 eV per atom and volumes by 1.5% on average. Its competing phases and elements may have used any of our builds. Put on one zero, their energies agreed within 0.13 meV per atom in nine of ten, but about one magnetic run in fifty ended in another state."}, "notes": ["A learned potential took the relaxation's first steps, and DFT finished it. No distortion of lower symmetry was looked for, except any that an order of spins or orbitals brings, so the crystal may be unstable against one.", "The hull is built from a list of measured and predicted phases of these elements, in the same method. Most of those were relaxed by a learned potential and then loosely by DFT, which in a few left the potential's cell as it was.", "In our tests the cohesive energies of 22 transition metals missed by 0.4 eV per atom on average, and a compound carries its elements' errors in proportion.", "The states at the Fermi level are averaged over about 0.1 eV.", "A label such as Ca1 counts that element's sites, in the structure's order.", "The formation energy is relative to bcc Ba, fcc Ca and fcc Ag.", "Our list of phases has no other structure of this formula, so none was compared."], "structure": {"cell": {"a": 3.774, "c": 18.677}, "sites": [["Ba", "1a", 0, 0, 0], ["Ca", "2g", 0, 0, 0.2119], ["Ca", "2g", 0, 0, 0.4041], ["Ag", "1d", 0.5, 0.5, 0.5], ["Ag", "2h", 0.5, 0.5, 0.1235], ["Ag", "2h", 0.5, 0.5, 0.3065]], "relaxed_in": "r²SCAN", "before_relaxation": {"source": "a calculated one from the Alexandria database", "space_group": "P4/mmm", "cell": {"a": 3.816, "c": 18.727}, "sites": [["Ba", "1a", 0, 0, 0], ["Ca", "2g", 0, 0, 0.2116], ["Ca", "2g", 0, 0, 0.4036], ["Ag", "1d", 0.5, 0.5, 0.5], ["Ag", "2h", 0.5, 0.5, 0.1231], ["Ag", "2h", 0.5, 0.5, 0.3064]]}}, "values": {"formation_energy_eV_per_atom": -0.26, "energy_above_hull_meV_per_atom": 39, "cohesive_energy_eV_per_atom": 2.73, "band_gap_eV": 0.0, "states_at_fermi_level_per_eV_per_atom": 0.72, "unenhanced_sommerfeld_coefficient_mJ_per_K2_per_mol_of_atoms": 1.7, "density_g_per_cm3": 5.22, "volume_Å3_per_atom": 26.61, "magnetic_order": "none", "dimensions_of_bonding": 3, "is_polar": false, "nearest_neighbours_Å": {"Ca–Ag": 3.14, "Ba–Ag": 3.53}, "neighbours": {"Ba": "8 Ag at 3.53 Å, 4 Ba at 3.77 Å and 2 Ca at 3.96 Å", "Ca1": "8 Ag (4 at 3.14 and 4 at 3.20 Å), 5 Ca (1 at 3.59 and 4 at 3.77 Å) and 1 Ba at 3.96 Å", "Ca2": "8 Ag (4 at 3.21 and 4 at 3.23 Å) and 6 Ca (1 at 3.58, 1 at 3.59 and 4 at 3.77 Å)", "Ag1": "8 Ca at 3.21 Å and 6 Ag (2 at 3.61 and 4 at 3.77 Å)", "Ag2": "4 Ca at 3.14 Å, 5 Ag (1 at 3.42 and 4 at 3.77 Å) and 4 Ba at 3.53 Å", "Ag3": "8 Ca (4 at 3.20 and 4 at 3.23 Å) and 6 Ag (1 at 3.42, 1 at 3.61 and 4 at 3.77 Å)"}, "lowest_mixture_of_other_formulas": [{"formula": "CaAg", "space_group": "Pnma", "share_of_atoms": 0.8, "formation_energy_eV_per_atom": -0.308, "structure_is_by_analogy": true}, {"formula": "BaAg", "space_group": "Pnma", "share_of_atoms": 0.2, "formation_energy_eV_per_atom": -0.267, "structure_is_from": "the Materials Project"}], "energy_above_that_mixture_meV_per_atom": 39}, "notes_on_the_results": {"notes": ["The CaAg in the mixture lies 2 meV per atom below a measured form, which is in space group Cmcm (COD 1509163).", "The relaxed crystal is itself among the listed phases, one from Alexandria.", "No lower state came from starting with parallel or opposed spins. The first, coarse run had moments, which died in the relaxation."]}, "run_times": {"relaxation_and_ground_state": ["The learned potential PET-MAD, first guess at the structure, which DFT may not use (10 atoms): 13 s on 4 vCPUs (AMD EPYC).", "r²SCAN single point, 10 runs (10 atoms): from 10 s (128 k-points, light settings) to 31 s (128 k-points, spin-polarised, light settings) on 4 vCPUs (AMD EPYC), summing to 3.5 min.", "r²SCAN single point, 2 runs (20 atoms, spin-polarised, light settings): 11 s (64 k-points) and 15 s (81 k-points) on 16 vCPUs (AMD EPYC).", "r²SCAN relaxation (10 atoms, 144 k-points, spin-polarised, 4 steps): 16 s on 16 vCPUs (AMD EPYC).", "r²SCAN single point with band energies (10 atoms, 256 k-points, bands at 111 k-points): 15 s on 16 vCPUs (AMD EPYC).", "Together these used 30 vCPU-minutes."]}}